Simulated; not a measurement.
{"formula": "In4SnSe7", "space_group": "Pc", "property": "band gap under pressure", "method": {"name": "r²SCAN+rVV10, from cells of slightly less and more volume with the shape and atoms relaxed, at 0 K", "program": "dft", "known_error": "In our tests of r²SCAN on nine mostly stiff crystals without moments, the gap's dE/d ln V was on average 1.0 eV from the measured one and its dE/dP 7 meV per GPa, though a soft crystal's error per GPa can be many times that."}, "notes": ["The slopes leave out spin–orbit coupling, which can change them.", "The remaining notes are on the crystal's structure and ground state.", "The gap in r²SCAN+rVV10 is typically 20 to 30% too narrow, by our tests."], "structure": {"cell": {"a": 8.013, "b": 7.093, "c": 13.794, "beta": 108.32}, "sites": [["In", "2a", 0, 0.0679, 0], ["In", "2a", 0.2579, 0.4186, 0.5131], ["In", "2a", 0.3891, 0.2565, 0.2511], ["In", "2a", 0.5117, 0.0804, 0.0055], ["Sn", "2a", 0.8663, 0.3442, 0.2062], ["Se", "2a", 0.1003, 0.0585, 0.2008], ["Se", "2a", 0.2118, 0.2504, 0.9211], ["Se", "2a", 0.383, 0.3975, 0.7055], ["Se", "2a", 0.5107, 0.2695, 0.4518], ["Se", "2a", 0.63, 0.0584, 0.205], ["Se", "2a", 0.738, 0.2944, 0.9653], ["Se", "2a", 0.9533, 0.2703, 0.4289]], "relaxed_in": "r²SCAN+rVV10", "starting_structure": "a guess, made by putting other elements into another crystal's structure, and relaxing or resizing it with learned potentials"}, "values": {"gap_slope_with_pressure_meV_per_GPa": 62.4, "gap_slope_with_log_volume_eV": -1.49, "least_direct_gap_slope_with_log_volume_eV": -2.17, "hydrostatic_bulk_modulus_GPa": 23.9}, "ground_state": {"method": "r²SCAN+rVV10", "program": "dft", "energy_above_hull_meV_per_atom": 22, "band_gap_eV": 1.73, "band_gap_with_spin_orbit_eV": 1.72, "magnetic_order": "none"}, "notes_on_the_results": {"notes": ["With 2% less and more volume (steps of 0.02 in ln V), and the shape and atoms relaxed, the pressure changes by +0.50 and −0.45 GPa, which is a bulk modulus of 23.9 GPa. Each 1% of volume changes a by 0.25%, b by 0.37% and c by 0.31%, and the angles too.", "The r²SCAN+rVV10 gap changes by +31 meV when squeezed and by −29 meV when stretched, so dE/d ln V is −1.49 eV and dE/dP is 62.4 meV per GPa.", "The least direct gap changes by +43 meV when squeezed and by −44 meV when stretched, so its dE/d ln V is −2.17 eV and its dE/dP is 91.1 meV per GPa."]}, "run_times": {"this_property": ["r²SCAN+rVV10 relaxation in a fixed cell, 7 runs (24 atoms, 60 k-points): from 32 s (1 step) to 3.2 min (6 steps) on 16 vCPUs, summing to 14 min.", "r²SCAN+rVV10 single point with band energies, 3 runs (24 atoms, 12 k-points): from 23 s (bands at 22 k-points) to 77 s (bands at 39 k-points) on 16 vCPUs, summing to 2.2 min.", "Together these used 4.4 vCPU-hours."]}}